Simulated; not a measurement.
{"material": "amorphous Hf₈₅La₁₅ oxide", "family": "amorphous high-κ oxides", "design": {"base": "Hf", "second": "La", "second_percent": 15, "third": null, "third_percent": 0, "fourth": null, "fourth_percent": 0, "nitrogen": 0}, "nominal_atomic_percent": {"Hf": 29.06, "La": 5.13, "O": 65.81}, "method": "One cell of this glass, which learned potentials quenched from the melt and DFT then relaxed. One cell's values scatter about the glass's. Springs kept the hot anions from pairing. So fast a quench leaves more disorder than a real glass has, and the composition may really crystallise or unmix. VASP then calculated the cells in r²SCAN+rVV10 at one k-point, without spin. A cell counts as relaxed if no force is over 0.15 eV/Å. A learned potential proposes how the ions follow a strain or a field, and directions in which it slides are pinned. That can leave one cell's modulus a fifth too high. The moduli are Voigt's averages, an upper bound. Neighbours are counted within 1.32 times the cation's usual distance to its three nearest anions, and their means are over the cations. The mean bond length averages each kind of bond's median. The formation energy is from the elements' crystals and molecules, whose runs had their own cutoff and k-meshes, with no correction. The electrons' responses are plain r²SCAN's. The spectrum is of independent electrons on a finer mesh, with the empty bands raised by HSE06's shift. Tauc's line is fitted where α is 30,000 to 200,000 per cm, and no gap is given where it ends well below the cells' lowest transitions. The index is at 633 nm, from ε∞ in a finite field, with that spectrum's dispersion.", "check_against_measurements": {"summary": "Against measurements on dense films and bulk glasses of oxides and oxynitrides, this method's mean error, and its root-mean-square error in a change, were: density 1% low and 5% (45 cases); Young's modulus 18% low and 21% (29 cases); index 1% high and 3% (34 cases); dielectric constant κ 3% low and 37% (76 cases); Tauc gap 13% low and 23% (31 cases, and 1 with no value). Over amorphous materials of all sorts, they were 1% high and 2% for 50 bond lengths, and 1% high and 13% for 53 coordination numbers. No formation energy or thermal conductivity was compared.", "properties": {"density": {"bar": "met", "least_change_taken_as_resolved": "12%"}, "Young's modulus": {"bar": "missed, with an error in a change of 21% (23% among films), against a bar of 11% and 64% for predicting no change", "least_change_taken_as_resolved": "26%"}, "refractive index": {"bar": "missed, with an error in a change of 4.1% among films, against a bar of 3.5% and 19% for predicting no change", "least_change_taken_as_resolved": "7%"}, "dielectric constant κ": {"bar": "missed, with an error in a change of 37% (45% among films), against a bar of 15% and 90% for predicting no change", "least_change_taken_as_resolved": "57%"}, "Tauc gap": {"bar": "missed, with an error in a change of 23%, against a bar of 9% and 39% for predicting no change", "least_change_taken_as_resolved": "26%"}, "mean bond length": {"bar": "missed, with an error in a change of 2.7% among films, against a bar of 2% and 22% for predicting no change", "least_change_taken_as_resolved": "4%"}, "mean coordination number": {"bar": "missed, with an error in a change of 13% (15% among films), against a bar of 10% and 69% for predicting no change", "least_change_taken_as_resolved": "17%"}}}, "atoms_in_the_cell": {"Hf": 29, "La": 4, "O": 64}, "density_g_per_cm3": 9.312, "youngs_modulus_gpa": 143.028, "mean_coordination": 6.818, "mean_bond_length_angstrom": 2.183, "formation_energy_ev_per_atom": -3.771, "bulk_modulus_gpa": 117.889, "shear_modulus_gpa": 55.104, "failures": [], "structure_from_the_learned_potential": {"cubic_cell_side_angstrom": 10.673, "positions_angstrom": {"Hf": [[10.614, 0.368, 1.487], [1.432, 4.772, 8.972], [9.894, 7.933, 2.743], [2.184, 9.536, 4.091], [8.173, 4.328, 5.483], [4.237, 4.647, 4.288], [4.986, 7.941, 6.204], [10.056, 2.383, 7.954], [4.305, 4.635, 0.08], [2.13, 6.281, 2.206], [5.131, 4.65, 7.494], [2.138, 1.762, 9.433], [7.518, 10.022, 1.356], [1.469, 9.601, 7.749], [0.388, 7.687, 10.335], [9.809, 4.215, 2.653], [4.932, 0.567, 3.838], [8.795, 5.407, 8.508], [6.761, 2.94, 2.797], [9.008, 9.876, 9.183], [4.606, 10.43, 8.458], [2.608, 2.24, 6.1], [3.447, 7.246, 9.073], [5.186, 8.011, 2.8], [2.962, 9.816, 0.68], [6.477, 7.856, 9.74], [7.079, 5.796, 1.366], [8.297, 8.16, 6.169], [7.118, 0.823, 6.7]], "La": [[7.057, 2.265, 10.059], [2.335, 2.631, 2.262], [0.745, 6.372, 5.693], [9.735, 1.045, 4.629]], "O": [[1.186, 7.853, 3.501], [10.489, 2.223, 2.323], [5.384, 7.049, 8.103], [0.576, 1.818, 6.218], [6.463, 4.269, 4.405], [9.279, 8.596, 0.174], [7.628, 6.145, 10.064], [6.878, 1.259, 1.687], [4.145, 8.733, 4.481], [0.25, 6.78, 1.454], [1.757, 6.665, 7.882], [8.999, 6.278, 6.637], [0.455, 2.964, 9.594], [4.438, 3.368, 6.129], [5.097, 6.465, 10.648], [2.337, 3.157, 7.883], [10.421, 5.911, 9.604], [6.741, 8.02, 1.244], [8.188, 3.996, 1.476], [8.458, 0.983, 8.351], [4.585, 8.895, 9.922], [3.849, 0.652, 10.178], [0.885, 0.189, 3.429], [8.52, 2.522, 6.354], [8.611, 10.182, 6.159], [2.254, 6.27, 10.592], [1.657, 0.905, 0.596], [3.334, 0.588, 5.063], [1.285, 9.22, 5.838], [2.727, 3.379, 10.553], [3.469, 8.03, 1.787], [3.57, 5.219, 8.757], [9.051, 0.51, 0.247], [10.468, 8.655, 8.421], [10.59, 4.409, 7.484], [2.862, 0.596, 7.768], [3.58, 4.756, 2.094], [8.634, 3.52, 9.02], [4.746, 2.469, 3.224], [5.683, 6.152, 2.898], [3.486, 8.769, 7.495], [0.983, 9.256, 1.2], [8.546, 2.951, 3.808], [8.661, 6.305, 2.525], [2.069, 8.817, 9.644], [9.64, 7.908, 4.718], [9.139, 9.884, 2.619], [2.489, 3.425, 4.513], [5.888, 3.985, 1.204], [5.881, 9.766, 6.903], [2.754, 6.042, 4.141], [0.42, 0.518, 8.658], [6.976, 9.929, 10.024], [7.097, 4.776, 7.198], [9.932, 4.894, 4.555], [7.898, 8.297, 8.264], [5.792, 1.342, 8.125], [6.589, 1.198, 4.795], [4.604, 5.959, 5.893], [5.483, 3.756, 9.309], [6.12, 9.813, 2.899], [3.455, 10.595, 2.488], [6.68, 7.794, 5.158], [1.031, 4.556, 2.253]]}}, "structure_relaxed_by_dft": {"cubic_cell_side_angstrom": 10.64, "positions_angstrom": {"Hf": [[10.578, 0.371, 1.476], [1.419, 4.75, 8.964], [9.858, 7.907, 2.704], [2.178, 9.493, 4.053], [8.156, 4.337, 5.459], [4.237, 4.625, 4.266], [4.948, 7.92, 6.196], [10.026, 2.375, 7.917], [4.288, 4.606, 0.09], [2.131, 6.267, 2.202], [5.116, 4.641, 7.479], [2.129, 1.748, 9.404], [7.484, 9.981, 1.361], [1.476, 9.561, 7.722], [0.392, 7.66, 10.299], [9.778, 4.233, 2.619], [4.913, 0.562, 3.835], [8.773, 5.395, 8.468], [6.742, 2.911, 2.813], [8.979, 9.852, 9.155], [4.616, 10.408, 8.442], [2.601, 2.229, 6.082], [3.44, 7.219, 9.054], [5.218, 7.96, 2.862], [2.975, 9.768, 0.677], [6.468, 7.825, 9.714], [7.037, 5.749, 1.346], [8.231, 8.151, 6.113], [7.101, 0.852, 6.664]], "La": [[7.053, 2.261, 10.057], [2.327, 2.606, 2.264], [0.739, 6.367, 5.664], [9.696, 1.042, 4.594]], "O": [[1.162, 7.809, 3.481], [10.439, 2.219, 2.289], [5.373, 7.02, 8.085], [0.57, 1.799, 6.191], [6.434, 4.248, 4.413], [9.238, 8.572, 0.193], [7.628, 6.132, 10.027], [6.833, 1.242, 1.691], [4.116, 8.724, 4.486], [0.239, 6.726, 1.442], [1.754, 6.679, 7.874], [8.933, 6.272, 6.587], [0.441, 2.957, 9.573], [4.427, 3.34, 6.133], [5.114, 6.42, 10.625], [2.296, 3.146, 7.861], [10.394, 5.887, 9.584], [6.719, 7.981, 1.263], [8.152, 3.956, 1.447], [8.427, 0.978, 8.315], [4.573, 8.856, 9.912], [3.857, 0.654, 10.149], [0.898, 0.213, 3.402], [8.499, 2.522, 6.329], [8.58, 10.161, 6.129], [2.261, 6.276, 10.578], [1.659, 0.87, 0.578], [3.313, 0.577, 5.05], [1.293, 9.169, 5.809], [2.703, 3.368, 10.521], [3.487, 8.018, 1.831], [3.545, 5.192, 8.734], [9.008, 0.507, 0.237], [10.439, 8.626, 8.411], [10.547, 4.417, 7.458], [2.867, 0.594, 7.742], [3.571, 4.738, 2.095], [8.612, 3.515, 8.984], [4.718, 2.472, 3.235], [5.658, 6.081, 2.887], [3.486, 8.749, 7.484], [0.977, 9.202, 1.215], [8.537, 2.978, 3.794], [8.63, 6.258, 2.504], [2.065, 8.804, 9.623], [9.578, 7.914, 4.68], [9.106, 9.865, 2.614], [2.474, 3.422, 4.507], [5.859, 3.938, 1.212], [5.875, 9.739, 6.864], [2.764, 6.041, 4.138], [0.419, 0.516, 8.624], [6.938, 9.899, 9.99], [7.082, 4.751, 7.177], [9.924, 4.902, 4.527], [7.871, 8.28, 8.22], [5.777, 1.358, 8.09], [6.598, 1.232, 4.74], [4.597, 5.941, 5.879], [5.476, 3.75, 9.288], [6.112, 9.777, 2.914], [3.449, 10.591, 2.475], [6.613, 7.781, 5.071], [1.044, 4.539, 2.258]]}}, "run_times": ["melt and quench on the learned potential PET-MAD-S 1.6 (with VASP's single points, to correct its pressure), 6 runs (97 to 102 atoms): 3,233 to 6,930 s each on 4 vCPUs (AMD EPYC, Intel Xeon).", "r²SCAN+rVV10 relaxation in VASP, 6 runs (97 to 102 atoms): 569 to 1,475 s each on 16 vCPUs (AMD EPYC).", "r²SCAN response to a field in VASP, 4 runs (97 to 102 atoms): 2,121 to 3,089 s each on 16 vCPUs (AMD EPYC, Intel Xeon).", "r²SCAN+rVV10 force constants in VASP, 4 runs (97 to 102 atoms): 677 to 1,576 s each on 16 vCPUs (AMD EPYC, Intel Xeon).", "r²SCAN+rVV10 elastic constants in VASP, 6 runs (97 to 102 atoms): 1,070 to 6,601 s each on 16 vCPUs (AMD EPYC, Intel Xeon).", "HSE06 levels in VASP, 4 runs (97 to 102 atoms): 211 to 389 s each on 16 vCPUs (AMD EPYC, Intel Xeon).", "r²SCAN optical spectrum in VASP, 4 runs (97 to 102 atoms): 599 to 1,432 s each on 16 vCPUs (AMD EPYC, Intel Xeon)."]}